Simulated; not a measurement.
{"formula": "BaCu2O2", "space_group": "I4_1/amd", "property": "surface energy and band edges", "of": {"face": "(0 0 1)", "termination": "half a plane of Ba, with O at 0.12 Å beneath it as cut"}, "method": {"name": "r²SCAN on a slab, with HSE06 for the band edges that are marked so", "program": "dft", "known_error": "In our tests on ten faces, ionisation energies were on average 0.4 eV off in HSE06 and 0.8 in r²SCAN, and up to 1.1 and 1.7 too low (MgO), and seven faces' affinities 0.3 and 0.4 eV off on average, and up to 0.9 and 1.2; the surface energy is untested."}, "notes": ["The cut leaves half of one plane on each side, and a face that ends in a whole plane can have very different values.", "The cut breaks 15.2 Ba–O (2.63 to 2.87 Å) bonds per nm², for the two new faces together.", "The slab is bare and stoichiometric. A learned potential (PET-OMat) chose its cut and starting positions, from which r²SCAN relaxed it, with its middle held. A reconstruction may have been missed.", "The remaining notes are on the crystal's structure and ground state.", "r²SCAN puts Cu's and Ag's filled d levels too high, so such a compound's gap is typically 0.8 to 1.5 eV too narrow, and can close."], "structure": {"origin_choice": 2, "cell": {"a": 5.729, "c": 10.034}, "sites": [["Ba", "4a", 0, 0.75, 0.125], ["Cu", "8d", 0, 0, 0.5], ["O", "8e", 0, 0.25, 0.1372]], "relaxed_in": "r²SCAN", "starting_structure": "a measured one from the Crystallography Open Database", "slab": {"atoms": 80, "thickness_A": 20.1, "surface_cell": {"a": 8.1, "b": 8.1, "gamma": 90.0}}}, "values": {"surface_energy_J_per_m2": 0.78, "ionisation_energy_eV": 3.17, "electron_affinity_eV": 1.59, "ionisation_energy_hse06_eV": 3.9, "electron_affinity_hse06_eV": 1.32, "gap_at_face_eV": 1.58, "tensile_surface_stress_averaged_over_directions_N_per_m": 0.4, "outer_atoms_move_out_from_slab_middle_A": {"Ba": 0.11}}, "ground_state": {"method": "r²SCAN", "program": "dft", "energy_above_hull_meV_per_atom": 0, "magnetic_order": "none"}, "run_times": {"this_property": ["The learned potential PET-OMat, first guess at the structure, which DFT may not use (10 atoms): 9 s on 4 vCPUs (AMD EPYC).", "The learned potential PET-OMat, screening and relaxations of candidate slabs, 3 runs (at most 128 atoms): from 76 s (1 face) to 12 min (12 faces) on 16 vCPUs, summing to 15 min.", "r²SCAN relaxation in a fixed cell, 6 runs (cell with vacuum): from 3.1 min (60 atoms, 4 k-points, 4 steps) to 9.1 min (100 atoms, 6 k-points, 5 steps) on 16 vCPUs, summing to 30 min.", "r²SCAN single point, 7 runs: from 10 s (10 atoms, 80 k-points) to 4.8 min (60 atoms, 4 k-points, cell with vacuum) on 4 vCPUs (AMD EPYC), summing to 15 min.", "r²SCAN single point, 9 runs: from 27 s (10 atoms, 1,400 k-points) to 13 min (50 atoms, 100 k-points, cell with vacuum) on 16 vCPUs, summing to 28 min.", "r²SCAN single point with band energies, 3 runs (cell with vacuum): from 5.2 min (80 atoms, 9 k-points, bands at 10 k-points) to 14 min (100 atoms, 8 k-points, bands at 17 k-points) on 16 vCPUs, summing to 30 min.", "r²SCAN single point with band energies (10 atoms, 75 k-points, bands at 1 k-point): 4 s on 4 vCPUs (AMD EPYC).", "HSE06 single point, 3 runs: from 13 s (10 atoms, 75 k-points) to 62 min (60 atoms, 4 k-points, cell with vacuum) on 16 vCPUs, summing to 84 min.", "HSE06 single point (60 atoms, 4 k-points, cell with vacuum): 31 min on 32 vCPUs (Intel Xeon).", "Together these used 67 vCPU-hours.", "These runs were for 4 cuts of its faces together."]}}